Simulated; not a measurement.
{"formula": "Lu3AlO6", "space_group": "Cmc2_1", "property": "point defect", "of": {"defect": "V on Lu's site", "site": ["Lu", "4a", 0, 0.1023, 0]}, "method": {"name": "r²SCAN supercell at one k-point, searched from several starting structures in PBEsol, corrected for its size, and set against HSE06's band edges", "program": "VASP 6.6.1, with our DFT code for the band edges and the permittivity, and pydefect 0.10.1 for the correction", "known_error": "Twenty-nine levels of Ti to Cu, nearly all in tetrahedral semiconductors, were 0.2 eV from measured ones on average, but both in gaps of over 3.5 eV were 0.8 too high; formation energies were 0.5 eV off for Schottky and Frenkel pairs, nearly all in halides, and a like calculation of neutral oxygen vacancies was 0.8 eV off."}, "notes": ["Only the nearest neighbours are listed, so longer bonds may be left out.", "The remaining notes are on the crystal's structure and ground state.", "The gap in r²SCAN is typically 20 to 30% too narrow, by our tests."], "caution": "Some of these results are doubtful; see the notes after them.", "structure": {"cell": {"a": 8.642, "b": 10.806, "c": 5.269}, "sites": [["Lu", "4a", 0, 0.1023, 0], ["Lu", "8b", 0.192, 0.3947, 0.0486], ["Al", "4a", 0, 0.3049, 0.5818], ["O", "4a", 0, 0.2852, 0.2499], ["O", "4a", 0, 0.4572, 0.7091], ["O", "8b", 0.1553, 0.2367, 0.7508], ["O", "8b", 0.1609, 0.0178, 0.2749]], "relaxed_in": "r²SCAN", "starting_structure": "a calculated one from the Materials Project"}, "values": {"stable_charges": null, "transition_levels": null, "formation_energy_with_fermi_level_at_valence_band_top_eV": null, "formation_energy_with_fermi_level_in_mid_gap_eV": null}, "ground_state": {"method": "r²SCAN", "program": "our DFT code", "energy_above_hull_meV_per_atom": 30, "magnetic_order": "none"}, "notes_on_the_results": {"notes": ["Charges from +2 to −4 were calculated, in a supercell of 80 atoms whose images lie 10.1 Å apart. There, at one mean-value k-point, away from Γ, VASP relaxed 43 defect structures with PBEsol, and then, with r²SCAN, the best at each charge that the defect held. A relaxation stops, often at its first step in the second functional, once it is predicted to gain under 4 meV more in the first or 8 meV in the second, and that gain is counted. One that runs out of steps may have up to 50 meV left. The size correction (after Kumagai and Oba) uses a static permittivity of 12.8 to 13.6 by axis. Of two sites it is on the one that is lowest at a charge of +2, by 0.06 eV in PBEsol. Its other charges were started only there, and on another site its levels may differ.", "The band edges are HSE06's, by our DFT code, 5.8 eV apart. Aligned by the mean electrostatic potential, HSE06's valence-band top lies 0.89 eV below r²SCAN's, and its conduction-band bottom 0.22 eV above r²SCAN's, whose gap is 4.67 eV with the supercell's settings. Unless it is said below, a deep level stays put while those edges move, so its depth changes by that edge's shift.", "The defect's levels aren't settled, since at a charge of −1 a run didn't finish or didn't settle.", "The study goes on without counting those runs of the defect, so none of the numbers below is settled. As the Fermi level rises through the gap, the defect's charge goes from +2 to +1, then 0, then −1. (+2/+1) lies 1.63 eV above the valence-band top and 4.16 eV below the conduction-band bottom. (+1/0) lies 2.21 eV above the valence-band top and 3.58 eV below the conduction-band bottom. (0/−1) lies 4.64 eV above the valence-band top and 1.15 eV below the conduction-band bottom.", "At a charge of +2, it has 6 O at 1.88 to 2.17 Å, where Lu had 7 O at 2.21 to 2.37 Å (of which 1 O is now 2.70 Å away), and lies 0.3 Å off the site. At a charge of +1, with one unpaired electron and 92% of the atoms' spin on one V, it has 6 O at 1.96 to 2.22 Å, where Lu had 7 O at 2.21 to 2.37 Å (of which 1 O is now 2.58 Å away). At a charge of 0, with two unpaired electrons and 98% of the atoms' spin on one V, it has 7 O at 2.08 to 2.47 Å, where Lu had 7 O at 2.21 to 2.37 Å. At a charge of −1, with three unpaired electrons and 96% of the atoms' spin on one V, it has 5 O at 2.09 to 2.38 Å, where Lu had 7 O at 2.21 to 2.37 Å (of which 2 O are now 2.61 to 2.82 Å away).", "Formation energy, not settled: 1.04 eV with the Fermi level in mid-gap (−2.80 eV at the valence-band top and −0.11 eV at the conduction-band bottom), under the conditions of growth that favour the defect most, with chemical potentials, counted from the elements at 0 K, of −0.67 eV for V and −3.62 eV for Lu, in equilibrium with solid Lu₂O₃ from the Materials Project and solid LuVO₃ from the Materials Project. Where the energy is below zero, the defect would form until it had moved the Fermi level. These energies put the crystal 30 meV per atom above its competing phases of other formulas, which is within the functional's error, so it is taken as level with them, which narrows the chemical potentials' range or fixes them.", "At a charge of +1 the defect can capture an electron from the conduction-band bottom, which frees 3.58 eV. Its luminescence isn't settled, since its levels aren't, so these numbers are only for information. The atoms then move, by 1.8 amu^½ Å in mass-weighted distance, and give 0.98 eV to phonons, so the emission peaks at 2.60 eV. Of that relaxation, 0.37 eV is the correction for the cell's size, mostly for the ions' polarisation beyond it. The motion and its forces are only those within the cell. By the forces that set off that motion, the phonons' mean energy is 71 meV, and so the Huang–Rhys factor is 14. That makes the band 0.62 eV wide at half its height in the cold, and 0.66 eV at 300 K. The two states' parabolas cross 1.7 eV up, which is the classical barrier to capture without light. Any error in HSE06's gap passes into these energies.", "At a charge of 0 and −1 at least one starting structure didn't settle, or rearranged the whole cell, and is left out. Where V has a partly filled d or f shell, its levels are less sure, since r²SCAN misplaces such a shell."]}, "run_times": {"this_property": ["Our DFT code, r²SCAN single point (20 atoms, 48 k-points): 12 s on 4 vCPUs (AMD EPYC).", "Our DFT code, HSE06 single point with band energies (20 atoms, 36 k-points, bands at 1 k-point): 77 s on 16 vCPUs (AMD EPYC).", "Our DFT code, r²SCAN single point with band energies (20 atoms, 90 k-points, bands at 4 k-points): 28 s on 4 vCPUs (AMD EPYC).", "Our DFT code, r²SCAN DFPT Γ-point phonons, permittivity and Born charges with their ground state (20 atoms, 48 k-points, further k-points of its own for the field's response): 64 s on 16 vCPUs (AMD EPYC).", "pydefect, finite-size charge corrections, 40 runs: 1 to 3 s each on 4 vCPUs, summing to 95 s.", "Its runs, timed or not, include those on the perfect crystal, and any on an element, but not those behind its hull of competing phases."]}}